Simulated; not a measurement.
{"series": "Hf(MeCp)2* + H* → Hf(MeCp)* + MeCpH* (MeCpH is 1-methylcyclopentadiene, C6H8) (MeCp is methylcyclopentadienyl, C6H7), on the clean faces of conductors", "what_changes": "the face", "about": "These values are gathered from the members' own records, and the series may have further members that aren't given here. A pair of members is compared in the methods that have both. The methods disagree on it if two put it in opposite orders, each by more than any stated margin, and it's otherwise too close to tell if one is within that margin. Signs are counted likewise. A percentage is null where the mean size is within the margin. Agreement between methods doesn't show that they're right.", "quantities": [{"quantity": "the reaction's energy, in eV", "methods_and_checks": ["Plane-wave PAW DFT. rev-vdW-DF2 made the structures and vibrations, from starts that learned potentials proposed, and r²SCAN+rVV10, optB88-vdW and RPBE are single points on those structures. optB88-vdW is close kin to rev-vdW-DF2, so their agreement shows little, and RPBE has no dispersion, so it binds large fragments too weakly. A star marks what is adsorbed. Each fragment is alone in its cell on a clean face, where a film that grows is crowded and rough. Energies are electronic, with no zero-point energy unless they say so. Against 9 binding energies of H, O and small molecules on Ru, Rh and Ir, derived from measurements, the mean absolute error was 0.33 eV (29% of the mean size) in rev-vdW-DF2, 0.49 (43%) in r²SCAN+rVV10, 0.33 (29%) in optB88-vdW and 0.29 (25%) in RPBE. In rev-vdW-DF2, all of them were too strong. RPBE's error is mostly that of NH₃ and two alkanes, which it binds too weakly or not at all. In rev-vdW-DF2, 7 differences between them of over 0.2 eV (0.61 on average) were 25% off, and 100% had the right sign. So rev-vdW-DF2 missed our pass mark (0.2 eV and 25%, with differences under 50% off and 85% right in sign). Trends between faces are barely tested. No measured case had a halogen, a precursor or a large ligand, or was on Mo or a compound. In all 26 whole reactions that were checked against tabulated enthalpies (of metal halides, carbonyls and RuO₄), all four methods put the way from the gaseous precursor to the film too far uphill, by a mean 1.6 to 1.9 eV a molecule (47% to 57% of the mean size). Their spread doesn't show this error, and how it's shared among the steps is unknown."], "members": [{"member": "HfN(100)", "rev-vdW-DF2": 0.89, "r²SCAN+rVV10": 0.77, "optB88-vdW": 0.77, "RPBE": 0.56}, {"member": "HfSi(210)", "rev-vdW-DF2": 0.48, "r²SCAN+rVV10": 0.6, "optB88-vdW": 0.49, "RPBE": 0.16}], "agreement": {"margin": 0.05, "all methods but RPBE": {"on_each_member's_sign": {"agree": 2, "disagree": 0}, "on_each_pair's_order": {"agree": 1, "disagree": 0}}, "all methods": {"on_each_member's_sign": {"agree": 2, "disagree": 0}, "on_each_pair's_order": {"agree": 1, "disagree": 0}}, "r²SCAN+rVV10 against rev-vdW-DF2": {"on_each_member's_sign": {"agree": 2, "disagree": 0}, "on_each_pair's_order": {"agree": 1, "disagree": 0}, "mean_difference": 0.0, "mean_absolute_difference_as_percent_of_the_mean_size": 17.5, "mean_absolute_difference_in_changes_between_members_as_percent_of_their_mean_size": 58.5}, "optB88-vdW against rev-vdW-DF2": {"on_each_member's_sign": {"agree": 2, "disagree": 0}, "on_each_pair's_order": {"agree": 1, "disagree": 0}, "mean_difference": -0.055, "mean_absolute_difference_as_percent_of_the_mean_size": 9.5, "mean_absolute_difference_in_changes_between_members_as_percent_of_their_mean_size": 31.7}, "RPBE against rev-vdW-DF2": {"on_each_member's_sign": {"agree": 2, "disagree": 0}, "on_each_pair's_order": {"agree": 1, "disagree": 0}, "mean_difference": -0.325, "mean_absolute_difference_as_percent_of_the_mean_size": 47.4, "mean_absolute_difference_in_changes_between_members_as_percent_of_their_mean_size": 2.4}}}, {"quantity": "the barrier, as the rise from the reactants to the highest of them, the top and the products, in eV", "methods_and_checks": ["Plane-wave PAW DFT. rev-vdW-DF2 made the structures and vibrations, from starts that learned potentials proposed, and r²SCAN+rVV10, optB88-vdW and RPBE are single points on those structures. optB88-vdW is close kin to rev-vdW-DF2, so their agreement shows little, and RPBE has no dispersion, so it binds large fragments too weakly. A star marks what is adsorbed. Each fragment is alone in its cell on a clean face, where a film that grows is crowded and rough. Energies are electronic, with no zero-point energy unless they say so. Against 15 barriers of small molecules on Ru, Rh, Ir and NiAl, derived from measurements (three are those of functionals that match molecular beams, one of them RPBE), the mean absolute error was 0.41 eV (46% of the mean size) in rev-vdW-DF2, 0.50 (55%) in r²SCAN+rVV10, 0.35 (39%) in optB88-vdW and 0.16 (18%) in RPBE. On average rev-vdW-DF2 put the 7 from the gas 0.56 eV (77%) too low, the 5 splittings on the surface 0.29 eV (31%) too low and the 3 recombinations 0.28 eV (22%) too high. In rev-vdW-DF2, 29 differences between them of over 0.2 eV (0.87 on average) were 58% off, and 86% had the right sign. So rev-vdW-DF2 missed our pass mark (0.2 eV and 25%, with differences under 50% off and 85% right in sign). RPBE met it. Trends between faces are barely tested. No measured case had a halogen, a precursor or a large ligand, or was on Mo or a silicide. In all 26 whole reactions that were checked against tabulated enthalpies (of metal halides, carbonyls and RuO₄), all four methods put the way from the gaseous precursor to the film too far uphill, by a mean 1.6 to 1.9 eV a molecule (47% to 57% of the mean size). Their spread doesn't show this error, and how it's shared among the steps is unknown."], "members": [{"member": "HfN(100)", "note": "On the lowest proposed path DFT couldn't converge this step's saddle, so the barrier is only an estimate, which may be too high or too low.", "r²SCAN+rVV10": 1.64, "optB88-vdW": 1.53, "RPBE": 1.36}, {"member": "HfSi(210)", "note": "On the lowest proposed path DFT couldn't converge this step's saddle, so the barrier is only an estimate, which may be too high or too low. The minimum just before the top, with the reactants side by side, lies 0.41 eV below them apart, so the barrier from there is that much higher.", "r²SCAN+rVV10": 0.71, "optB88-vdW": 0.52, "RPBE": 0.27}]}]}